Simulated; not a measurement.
{"formula": "Cs3Ag3Ta2S8", "space_group": "C2", "property": "band gap", "method": {"name": "HSE06, without phonons or spin–orbit coupling, but for the values that name the coupling", "program": "dft", "known_error": "In our tests on nine compounds of Cu with an early transition metal, HSE06 was usually too wide, by 0.3 eV on average, and in two such oxides of Ag it was within 0.25."}, "notes": ["The change that spin–orbit coupling makes to the gap is from HSE06 made self-consistent with it.", "Coordinates of k are in the reciprocal axes of the conventional cell."], "structure": {"cell": {"a": 21.085, "b": 5.956, "c": 7.547, "beta": 95.81}, "sites": [["Cs", "2a", 0, 0, 0], ["Cs", "4c", 0.1768, 0.5526, 0.1881], ["Ag", "2b", 0, 0.2816, 0.5], ["Ag", "4c", 0.1308, 0.7861, 0.6695], ["Ta", "4c", 0.1322, 0.2847, 0.6882], ["S", "4c", 0.0488, 0.5021, 0.7714], ["S", "4c", 0.1016, 0.0806, 0.4313], ["S", "4c", 0.1632, 0.0572, 0.9238], ["S", "4c", 0.2175, 0.4996, 0.6418]], "relaxed_in": "r²SCAN+rVV10", "starting_structure": "a guess, made by putting other elements into another crystal's structure, and relaxing or resizing it with learned potentials"}, "values": {"band_gap_eV": 3.11, "gap_type": "indirect", "valence_top_at": "zone-boundary point k = (0.5, 0.5, 0)", "conduction_bottom_at": "zone-boundary point k = (0, 0, 0.5)", "least_direct_gap_eV": 3.31, "least_direct_gap_at": "zone-boundary point k = (0.5, 0.5, 0)", "band_gap_with_spin_orbit_eV": 3.1, "least_direct_gap_with_spin_orbit_eV": 3.28}, "ground_state": {"method": "r²SCAN+rVV10", "program": "dft", "energy_above_hull_meV_per_atom": 0, "band_gap_eV": 2.47, "band_gap_with_spin_orbit_eV": 2.45, "magnetic_order": "none"}, "run_times": {"this_property": ["HSE06 single point with band energies, 2 runs (16 atoms): 28 s (9 k-points, bands at 2 k-points) and 39 s (25 k-points, bands at 5 k-points) on 16 vCPUs (Intel Xeon).", "HSE06+SOC single point with band energies (16 atoms, 9 k-points, bands at 2 k-points): 2.0 min on 32 vCPUs (Intel Xeon).", "Together these used 83 vCPU-minutes."]}}